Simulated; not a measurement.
{"formula": "Lu4Hf3O12", "space_group": "P-1", "property": "band gap under pressure", "method": {"name": "r²SCAN, from cells of slightly less and more volume with the shape and atoms relaxed, at 0 K", "program": "dft", "known_error": "In our tests of r²SCAN on nine mostly stiff crystals without moments, the gap's dE/d ln V was on average 1.0 eV from the measured one and its dE/dP 7 meV per GPa, though a soft crystal's error per GPa can be many times that."}, "notes": ["The slopes leave out spin–orbit coupling, which can change them.", "The remaining notes are on the crystal's structure and ground state.", "The gap in r²SCAN is typically 20 to 30% too narrow, by our tests.", "With spin–orbit coupling a gap in r²SCAN is usually too narrow, so it needn't be nearer the real one than the gap without."], "caution": "Some of these results are doubtful; see the notes after them.", "values": {"gap_slope_with_pressure_meV_per_GPa": 6.2, "gap_slope_with_log_volume_eV": -1.13, "least_direct_gap_slope_with_log_volume_eV": null, "hydrostatic_bulk_modulus_GPa": 184}, "structure": {"cell": {"a": 6.264, "b": 6.342, "c": 12.571, "alpha": 99.37, "beta": 99.27, "gamma": 99.38}, "sites": [["Lu", "2i", 0.1112, 0.1346, 0.403], ["Lu", "2i", 0.1888, 0.3897, 0.6822], ["Lu", "2i", 0.2014, 0.3893, 0.1817], ["Lu", "2i", 0.3584, 0.6904, 0.9468], ["Hf", "2i", 0.1084, 0.143, 0.9059], ["Hf", "2i", 0.3536, 0.6744, 0.4468], ["Hf", "2i", 0.4931, 0.9942, 0.7478], ["O", "2i", 0.0701, 0.4158, 0.8419], ["O", "2i", 0.0694, 0.8314, 0.9626], ["O", "2i", 0.0886, 0.8195, 0.4623], ["O", "2i", 0.0898, 0.4306, 0.3424], ["O", "2i", 0.1787, 0.0564, 0.7146], ["O", "2i", 0.1824, 0.0387, 0.2037], ["O", "2i", 0.3141, 0.4085, 0.0309], ["O", "2i", 0.3267, 0.4248, 0.5357], ["O", "2i", 0.4216, 0.6944, 0.2908], ["O", "2i", 0.4246, 0.681, 0.7783], ["O", "2i", 0.4279, 0.0813, 0.9066], ["O", "2i", 0.4662, 0.1081, 0.4113]], "relaxed_in": "r²SCAN", "starting_structure": "a calculated one from the Materials Project"}, "ground_state": {"method": "r²SCAN", "program": "dft", "energy_above_hull_meV_per_atom": 0, "band_gap_eV": 4.9, "band_gap_with_spin_orbit_eV": 4.76, "magnetic_order": "none"}, "notes_on_the_results": {"notes": ["With 2% less and more volume (steps of 0.02 in ln V), and the shape and atoms relaxed, the pressure changes by +3.85 and −3.51 GPa, which is a bulk modulus of 184 GPa. Each 1% of volume changes a by 0.24%, b by 0.38% and c by 0.37%, and the angles too.", "The r²SCAN gap changes by +22 meV when squeezed and by −23 meV when stretched, so dE/d ln V is −1.13 eV and dE/dP is 6.2 meV per GPa.", "The least direct gap changes by +30 meV when squeezed and by −42 meV when stretched. Those make no single slope. The squeezed side alone gives a dE/d ln V of −1.49 eV and the stretched side −2.09, and neither counts as a result.", "The remaining notes are on the crystal's structure and ground state.", "The ground state's band edges weren't searched for again with spin–orbit coupling, so its gap with that may be too wide."]}, "run_times": {"this_property": ["r²SCAN relaxation in a fixed cell, 11 runs (38 atoms, 100 k-points): from 55 s (4 steps) to 4.2 min (5 steps) on 16 vCPUs, summing to 23 min.", "r²SCAN single point with band energies, 3 runs (38 atoms, 24 k-points, bands at 62 k-points): 23 to 77 s each on 16 vCPUs, summing to 2.4 min.", "Together these used 6.7 vCPU-hours."]}}